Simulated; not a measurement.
{"material": "amorphous Si₀.₆P₀.₄O₂.₂ on monolayer WS₂", "family": "amorphous insulators on monolayer channels", "design": {"channel": "WS2", "host": "Si", "guest": "P", "share": 0.4, "nitrogen": 0}, "what": "one periodic stack of amorphous Si₀.₆P₀.₄O₂.₂ and monolayer WS₂, with two interfaces", "formula": "W12H8O92P16S24Si24", "method": "A stack is periodic, with one perfect trigonal prismatic sheet of 12 formula units between the two faces of a film of the insulator. The film was melted and quenched alone by the learned potential PET-MAD, with every mass set to 25 u, and four hydrogens on each face, which extra anions balance (two H₂O in an oxide). Restraints kept it within 21 Å, the anions apart, and each hydrogen on an anion near its face. That potential, with D3's dispersion, laid the sheet on the film and set the stack's height. Then r²SCAN+rVV10 relaxed its atoms for up to about eight steps at Γ, and r²SCAN at one other k-point lined up the sheet and the film's middle by the potentials at their atoms. The insulator's edges are medians over 6 cells of the glass alone, which PET-MAD quenched and r²SCAN relaxed. They are from PBE0 with 1/ε∞ of exact exchange, in one snapshot of PET-MAD's zero-point and 300 K vibrations. The sheet is cut from the 2H crystal, as r²SCAN+rVV10 relaxes that. Its edges are the free sheet's in HSE06, each moved as spin–orbit coupling moves r²SCAN's. The code is our DFT code, but for the crystal, the spin–orbit shifts and the glass's ε∞, which are VASP's.", "check_against_measurements": {"summary": "This method failed its check, against 20 barriers for holes by photoemission on MoS₂ and WS₂ of one or more layers. A change of insulator was 1.31 eV off (root mean square), where 0.5 was allowed and predicting no change gives 1.28. The values were 1.0 eV off, and the worst, one each of TiO₂ and ZnO, 2.5 eV. Three changes of channel on silica were 0.95 eV off, against 0.57. Six conduction edges by internal photoemission were from 0.4 eV too low to 1.4 eV too high. These figures are from before hydrogen was tethered to the anions in the melt. The channel's gap, which the barrier for electrons subtracts, is unchecked, as are the density, the permittivity and the bonds.", "properties": {}}, "caveats": ["The barriers rest on the dipoles of the film's faces, which the potential and the assumed amount of hydrogen set, and the standard errors leave that out. The potential feels no long-range field, and nothing keeps a film unpolarised. So a stack's barriers are for the film's middle, between faces whose own can differ by 2 eV. An insulator that is grown on a sheet may meet it quite differently, and its screening of the sheet's gap isn't included.", "A stack has a gap if r²SCAN gives it over 0.3 eV at its one k-point. The others are averaged in, and the mean is unsound if they are the majority.", "By our own rule, a cell is partly crystallised if its cations' strongest Bragg peak is over half a perfect crystal's. Glassy ones have 0.15 to 0.4 of it, and some lie between.", "The hybrid's gaps of these glasses can miss those of real films by about 2 eV either way. Silica's is 9.9 eV against a measured 8.9 (Afanas'ev and Stesmans, 2000).", "The quick quench leaves defects in some films, such as molecules of water, or silicon with under four anions."], "against_photoemission": "This very pair wasn't compared. In the check's SiO₂ on monolayer WS₂, the barrier for holes is 0.97 eV above one group's measured value. In the check's SiO₂ on multilayer WS₂, the insulator's conduction edge over the channel's valence edge is 0.59 eV above one group's measured value, and the barrier for holes is 0.85 eV above one group's measured value. This design may miss by another amount.", "this_stack": {"electron_barrier_ev": 3.564, "hole_barrier_ev": 4.106, "r2scan_gap_at_one_k_point_ev": 0.055}, "mean_of_all_stacks": {"electron_barrier_ev": 2.671, "hole_barrier_ev": 4.995, "percent_with_a_gap": 56.25}, "partly_crystallised": false, "strongest_bragg_peak_of_the_cations": 0.257, "closest_pair_across_without_hydrogen": {"atoms": "S–O", "angstrom": 2.82}, "hydrogens_on_no_anion": 0, "oxygens_with_two_or_more_hydrogens": 1, "silicons_with_under_four_anions": 0, "quench_ps": 14.1, "structure_from_learned_potential": {"lattice_angstrom": [[10.97, 0.0, 0.0], [-5.485, 9.5, 0.0], [0.0, 0.0, 27.95]], "sites_fractional": [["W", 0.1556, 0.6552, 0.0481], ["S", 0.822, 0.321, 0.9922], ["S", 0.8219, 0.3216, 0.104], ["W", 0.3217, 0.9889, 0.0479], ["S", 0.9891, 0.6553, 0.9924], ["S", 0.9896, 0.6558, 0.1041], ["W", 0.1544, 0.1547, 0.0487], ["S", 0.8211, 0.8207, 0.9926], ["S", 0.823, 0.8224, 0.1045], ["W", 0.3203, 0.4864, 0.0501], ["S", 0.9879, 0.1537, 0.9926], ["S", 0.9873, 0.1547, 0.1039], ["W", 0.4888, 0.8214, 0.0482], ["S", 0.1564, 0.4877, 0.9929], ["S", 0.1534, 0.4887, 0.1048], ["W", 0.4886, 0.3216, 0.0489], ["S", 0.1547, 0.9894, 0.9925], ["S", 0.1551, 0.9882, 0.1042], ["W", 0.6556, 0.6543, 0.0492], ["S", 0.3215, 0.3219, 0.9933], ["S", 0.321, 0.3199, 0.1051], ["W", 0.8216, 0.9877, 0.0483], ["S", 0.4861, 0.6504, 0.995], ["S", 0.4885, 0.6557, 0.1054], ["W", 0.655, 0.155, 0.048], ["S", 0.3225, 0.8218, 0.9918], ["S", 0.3235, 0.8238, 0.1026], ["W", 0.8223, 0.4882, 0.0481], ["S", 0.4878, 0.1554, 0.9928], ["S", 0.4884, 0.1547, 0.1043], ["W", 0.9887, 0.8218, 0.0481], ["S", 0.6547, 0.4883, 0.9926], ["S", 0.6568, 0.4884, 0.1044], ["W", 0.9884, 0.3211, 0.0483], ["S", 0.6553, 0.9879, 0.9923], ["S", 0.6551, 0.9888, 0.1041], ["Si", 0.182, 0.6188, 0.7205], ["O", 0.8674, 0.4414, 0.7169], ["O", 0.7646, 0.1082, 0.5246], ["P", 0.055, 0.1752, 0.2291], ["O", 0.6285, 0.0014, 0.6656], ["Si", 0.1821, 0.0957, 0.6896], ["O", 0.0279, 0.2127, 0.2805], ["O", 0.0255, 0.9016, 0.2943], ["O", 0.7823, 0.9562, 0.8776], ["O", 0.3574, 0.9573, 0.7699], ["Si", 0.4673, 0.1376, 0.6707], ["O", 0.2565, 0.8626, 0.3596], ["O", 0.4702, 0.7461, 0.6493], ["Si", 0.9355, 0.9406, 0.6144], ["Si", 0.0054, 0.8823, 0.8509], ["O", 0.114, 0.8862, 0.811], ["O", 0.0162, 0.647, 0.2313], ["O", 0.2551, 0.7363, 0.193], ["O", 0.3825, 0.197, 0.7854], ["O", 0.6711, 0.9773, 0.7624], ["O", 0.8473, 0.7501, 0.836], ["Si", 0.667, 0.8235, 0.7666], ["O", 0.4705, 0.2105, 0.4618], ["Si", 0.1646, 0.3865, 0.5854], ["O", 0.0021, 0.6249, 0.3268], ["Si", 0.1898, 0.6665, 0.6065], ["Si", 0.4451, 0.6574, 0.6986], ["P", 0.4978, 0.1154, 0.425], ["Si", 0.6177, 0.8586, 0.8669], ["O", 0.5305, 0.1049, 0.5304], ["P", 0.4328, 0.8412, 0.4488], ["P", 0.4526, 0.4196, 0.5606], ["O", 0.3409, 0.1723, 0.6689], ["O", 0.1306, 0.7144, 0.7481], ["Si", 0.6395, 0.4189, 0.6368], ["O", 0.183, 0.9065, 0.2247], ["P", 0.8196, 0.5443, 0.7158], ["P", 0.2043, 0.4546, 0.3648], ["O", 0.3901, 0.96, 0.4467], ["O", 0.7885, 0.1701, 0.3173], ["O", 0.2927, 0.36, 0.5684], ["O", 0.9152, 0.0428, 0.213], ["O", 0.3493, 0.6933, 0.7334], ["Si", 0.9501, 0.287, 0.3081], ["O", 0.9379, 0.5792, 0.8364], ["Si", 0.637, 0.1304, 0.8592], ["O", 0.589, 0.2534, 0.6357], ["O", 0.5039, 0.008, 0.3129], ["O", 0.0507, 0.674, 0.5933], ["Si", 0.9361, 0.546, 0.2774], ["P", 0.6499, 0.3708, 0.2959], ["O", 0.5913, 0.2195, 0.8943], ["P", 0.1528, 0.9875, 0.2669], ["P", 0.7824, 0.0577, 0.6595], ["P", 0.5558, 0.2579, 0.511], ["P", 0.8146, 0.5939, 0.8241], ["O", 0.0321, 0.2872, 0.5509], ["O", 0.9407, 0.1567, 0.7988], ["O", 0.2329, 0.7591, 0.2821], ["O", 0.5054, 0.436, 0.1984], ["O", 0.9249, 0.0167, 0.5657], ["O", 0.6296, 0.2418, 0.2643], ["O", 0.448, 0.2732, 0.5435], ["O", 0.6667, 0.4823, 0.6909], ["O", 0.6774, 0.3588, 0.3461], ["P", 0.4592, 0.1234, 0.7742], ["O", 0.6414, 0.1415, 0.425], ["Si", 0.8938, 0.1448, 0.5634], ["O", 0.5347, 0.1632, 0.7236], ["O", 0.9535, 0.4079, 0.274], ["Si", 0.1848, 0.878, 0.763], ["O", 0.7019, 0.3662, 0.5109], ["Si", 0.4692, 0.8853, 0.6285], ["O", 0.1221, 0.2933, 0.1958], ["O", 0.5842, 0.9503, 0.5806], ["P", 0.4409, 0.4314, 0.2448], ["Si", 0.915, 0.6579, 0.6204], ["Si", 0.6481, 0.1096, 0.2845], ["O", 0.0328, 0.242, 0.893], ["O", 0.4218, 0.1215, 0.3794], ["O", 0.5235, 0.5342, 0.5269], ["O", 0.1991, 0.5434, 0.5779], ["O", 0.3607, 0.4885, 0.6883], ["O", 0.9139, 0.6707, 0.6792], ["O", 0.2999, 0.7129, 0.4708], ["O", 0.0463, 0.8311, 0.9009], ["O", 0.2364, 0.5938, 0.3384], ["O", 0.5844, 0.1485, 0.8058], ["O", 0.5377, 0.7325, 0.9059], ["O", 0.2146, 0.4915, 0.4204], ["Si", 0.193, 0.373, 0.6947], ["Si", 0.1647, 0.6964, 0.3453], ["O", 0.1265, 0.4492, 0.7271], ["O", 0.8396, 0.1625, 0.6166], ["O", 0.8953, 0.7851, 0.6005], ["O", 0.0795, 0.0332, 0.6424], ["O", 0.4892, 0.7641, 0.2346], ["O", 0.8095, 0.6129, 0.7623], ["O", 0.8006, 0.1834, 0.8616], ["O", 0.772, 0.5023, 0.2695], ["P", 0.6045, 0.0159, 0.532], ["O", 0.018, 0.0319, 0.8566], ["O", 0.1613, 0.1154, 0.2377], ["O", 0.4916, 0.8171, 0.4059], ["O", 0.5424, 0.8981, 0.4939], ["O", 0.8078, 0.9338, 0.6479], ["O", 0.1509, 0.9616, 0.7214], ["Si", 0.9167, 0.1129, 0.8582], ["O", 0.055, 0.5103, 0.4837], ["O", 0.1277, 0.3386, 0.6402], ["O", 0.0386, 0.3532, 0.3571], ["O", 0.1728, 0.6364, 0.6632], ["O", 0.5946, 0.7668, 0.8178], ["Si", 0.8441, 0.0597, 0.7576], ["O", 0.2901, 0.3953, 0.3496], ["O", 0.3311, 0.8057, 0.5915], ["O", 0.8715, 0.136, 0.7034], ["O", 0.6699, 0.4893, 0.8392], ["P", 0.1556, 0.5836, 0.4462], ["O", 0.8395, 0.906, 0.7563], ["O", 0.5166, 0.4417, 0.6118], ["O", 0.5922, 0.7073, 0.7253], ["O", 0.5157, 0.3853, 0.2866], ["O", 0.6691, 0.0274, 0.2401], ["O", 0.7819, 0.5068, 0.6066], ["O", 0.5476, 0.9594, 0.8701], ["O", 0.4065, 0.9795, 0.6523], ["O", 0.1615, 0.2196, 0.7136], ["O", 0.2958, 0.0615, 0.2954], ["Si", 0.3676, 0.0064, 0.3351], ["P", 0.1781, 0.7574, 0.232], ["O", 0.1192, 0.6514, 0.4049], ["H", 0.4503, 0.739, 0.2665], ["H", 0.4074, 0.748, 0.2152], ["H", 0.8264, 0.0384, 0.2235], ["H", 0.5951, 0.9239, 0.236], ["H", 0.6027, 0.3043, 0.8786], ["H", 0.5406, 0.6493, 0.8966], ["H", 0.0033, 0.3111, 0.8951], ["H", 0.0395, 0.7411, 0.8941]]}, "structure_after_r2scan": {"lattice_angstrom": [[10.97, 0.0, 0.0], [-5.485, 9.5, 0.0], [0.0, 0.0, 27.95]], "sites_fractional": [["W", 0.1972, 0.5846, 0.0468], ["S", 0.8629, 0.2497, 0.9917], ["S", 0.8653, 0.2511, 0.1034], ["W", 0.3634, 0.9157, 0.0479], ["S", 0.0299, 0.5841, 0.9911], ["S", 0.0312, 0.5843, 0.1028], ["W", 0.1962, 0.0838, 0.0467], ["S", 0.8637, 0.7502, 0.9917], ["S", 0.8647, 0.7513, 0.1035], ["W", 0.3634, 0.4161, 0.0469], ["S", 0.0301, 0.0839, 0.9907], ["S", 0.0311, 0.0848, 0.1028], ["W", 0.5321, 0.7514, 0.0468], ["S", 0.1976, 0.4177, 0.9906], ["S", 0.1982, 0.4185, 0.1022], ["W", 0.5315, 0.2508, 0.0475], ["S", 0.1983, 0.9172, 0.9916], ["S", 0.1971, 0.9176, 0.1032], ["W", 0.6969, 0.5843, 0.0477], ["S", 0.3646, 0.2501, 0.991], ["S", 0.3628, 0.2498, 0.1027], ["W", 0.864, 0.9168, 0.0472], ["S", 0.5313, 0.5835, 0.9916], ["S", 0.5297, 0.5845, 0.1028], ["W", 0.6965, 0.0847, 0.0479], ["S", 0.3646, 0.7516, 0.9912], ["S", 0.3647, 0.7491, 0.1027], ["W", 0.8635, 0.4161, 0.0473], ["S", 0.5299, 0.083, 0.9924], ["S", 0.5301, 0.0839, 0.1041], ["W", 0.0318, 0.7518, 0.0472], ["S", 0.6972, 0.4172, 0.9916], ["S", 0.6978, 0.4173, 0.1034], ["W", 0.0322, 0.2517, 0.0468], ["S", 0.6977, 0.9185, 0.9918], ["S", 0.6976, 0.9172, 0.1034], ["Si", 0.1745, 0.6381, 0.7207], ["O", 0.8573, 0.4587, 0.7184], ["O", 0.7553, 0.1297, 0.5255], ["P", 0.038, 0.1924, 0.2306], ["O", 0.6184, 0.0172, 0.667], ["Si", 0.1732, 0.1151, 0.6898], ["O", 0.0176, 0.2358, 0.2819], ["O", 0.0194, 0.9315, 0.2974], ["O", 0.7653, 0.9609, 0.8781], ["O", 0.3455, 0.9716, 0.7693], ["Si", 0.4589, 0.1566, 0.6717], ["O", 0.2483, 0.8875, 0.3589], ["O", 0.4613, 0.7631, 0.6485], ["Si", 0.9264, 0.9598, 0.6151], ["Si", 0.996, 0.9001, 0.8511], ["O", 0.1027, 0.9024, 0.8108], ["O", 0.0104, 0.6719, 0.2299], ["O", 0.2493, 0.7765, 0.1894], ["O", 0.3693, 0.2093, 0.7863], ["O", 0.6566, 0.9908, 0.7643], ["O", 0.8378, 0.7664, 0.8356], ["Si", 0.6561, 0.8385, 0.7665], ["O", 0.4649, 0.2359, 0.4629], ["Si", 0.1541, 0.4047, 0.5868], ["O", 0.9958, 0.6507, 0.3253], ["Si", 0.1821, 0.6857, 0.6067], ["Si", 0.4365, 0.6756, 0.6979], ["P", 0.4893, 0.1401, 0.4256], ["Si", 0.6009, 0.8589, 0.8671], ["O", 0.5201, 0.1249, 0.531], ["P", 0.4245, 0.8658, 0.4491], ["P", 0.4409, 0.4378, 0.5617], ["O", 0.3325, 0.1915, 0.6697], ["O", 0.12, 0.7315, 0.7481], ["Si", 0.6315, 0.4379, 0.6368], ["O", 0.1694, 0.933, 0.226], ["P", 0.8123, 0.5632, 0.7149], ["P", 0.1984, 0.4813, 0.3639], ["O", 0.382, 0.985, 0.4474], ["O", 0.7795, 0.1961, 0.3178], ["O", 0.2815, 0.3755, 0.5714], ["O", 0.8996, 0.0545, 0.2176], ["O", 0.3424, 0.7137, 0.7329], ["Si", 0.9413, 0.3121, 0.3086], ["O", 0.9227, 0.5915, 0.8349], ["Si", 0.6128, 0.1283, 0.8608], ["O", 0.5809, 0.2724, 0.6366], ["O", 0.4966, 0.0359, 0.3149], ["O", 0.0432, 0.6936, 0.5929], ["Si", 0.9301, 0.5709, 0.276], ["P", 0.6425, 0.3956, 0.2946], ["O", 0.5569, 0.2057, 0.8976], ["P", 0.1442, 0.0147, 0.2686], ["P", 0.7724, 0.0748, 0.6609], ["P", 0.5472, 0.2792, 0.5126], ["P", 0.8043, 0.614, 0.8206], ["O", 0.0218, 0.3061, 0.5522], ["O", 0.9228, 0.1729, 0.8014], ["O", 0.2274, 0.7853, 0.2801], ["O", 0.4896, 0.4252, 0.1946], ["O", 0.913, 0.0347, 0.5665], ["O", 0.6216, 0.2656, 0.2637], ["O", 0.4371, 0.2921, 0.5447], ["O", 0.6596, 0.5026, 0.691], ["O", 0.6671, 0.3841, 0.3451], ["P", 0.4468, 0.1367, 0.7747], ["O", 0.6324, 0.1656, 0.4242], ["Si", 0.8835, 0.1638, 0.5645], ["O", 0.5254, 0.1807, 0.7248], ["O", 0.9462, 0.432, 0.2735], ["Si", 0.1735, 0.895, 0.7626], ["O", 0.6932, 0.3873, 0.5137], ["Si", 0.4609, 0.9042, 0.6292], ["O", 0.0947, 0.306, 0.1955], ["O", 0.5765, 0.9718, 0.5816], ["P", 0.4315, 0.4425, 0.2398], ["Si", 0.9071, 0.6767, 0.6197], ["Si", 0.6389, 0.1339, 0.2852], ["O", 0.0071, 0.2454, 0.8979], ["O", 0.4107, 0.1471, 0.3807], ["O", 0.5069, 0.5512, 0.5273], ["O", 0.192, 0.5624, 0.5785], ["O", 0.3507, 0.5065, 0.688], ["O", 0.908, 0.688, 0.6787], ["O", 0.2912, 0.7376, 0.4709], ["O", 0.0357, 0.8475, 0.9008], ["O", 0.2308, 0.6203, 0.3373], ["O", 0.5682, 0.1585, 0.8077], ["O", 0.5214, 0.7305, 0.9054], ["O", 0.2112, 0.5195, 0.4195], ["Si", 0.1831, 0.3915, 0.6954], ["Si", 0.158, 0.7218, 0.3443], ["O", 0.1186, 0.469, 0.7281], ["O", 0.8292, 0.1797, 0.6181], ["O", 0.8861, 0.8042, 0.6011], ["O", 0.0716, 0.0543, 0.6423], ["O", 0.4767, 0.7787, 0.2355], ["O", 0.806, 0.6384, 0.7611], ["O", 0.7769, 0.1869, 0.8649], ["O", 0.7657, 0.5266, 0.2683], ["P", 0.5953, 0.037, 0.533], ["O", 0.0035, 0.0467, 0.8565], ["O", 0.1511, 0.1418, 0.2392], ["O", 0.4827, 0.8414, 0.4062], ["O", 0.5333, 0.9205, 0.4944], ["O", 0.8, 0.9523, 0.6495], ["O", 0.1402, 0.9788, 0.721], ["Si", 0.8967, 0.1218, 0.8603], ["O", 0.048, 0.5329, 0.4825], ["O", 0.1145, 0.357, 0.6415], ["O", 0.0324, 0.3812, 0.357], ["O", 0.164, 0.6548, 0.6634], ["O", 0.5838, 0.7731, 0.8171], ["Si", 0.8297, 0.0762, 0.7595], ["O", 0.2832, 0.4208, 0.3488], ["O", 0.3231, 0.8255, 0.5919], ["O", 0.8594, 0.1536, 0.7053], ["O", 0.6591, 0.5059, 0.8346], ["P", 0.1492, 0.6086, 0.4453], ["O", 0.8293, 0.9245, 0.7572], ["O", 0.5095, 0.4625, 0.6123], ["O", 0.5846, 0.7253, 0.7241], ["O", 0.5094, 0.4117, 0.2843], ["O", 0.6549, 0.0471, 0.2412], ["O", 0.7738, 0.5253, 0.6065], ["O", 0.5271, 0.9566, 0.8693], ["O", 0.3984, 0.9987, 0.6531], ["O", 0.1527, 0.2384, 0.7144], ["O", 0.2896, 0.0896, 0.2957], ["Si", 0.3595, 0.0339, 0.3359], ["P", 0.1715, 0.7871, 0.2305], ["O", 0.1121, 0.6755, 0.404], ["H", 0.4359, 0.7455, 0.2668], ["H", 0.3963, 0.7643, 0.2159], ["H", 0.8105, 0.0515, 0.2264], ["H", 0.5818, 0.944, 0.238], ["H", 0.5571, 0.2851, 0.8824], ["H", 0.51, 0.6436, 0.8929], ["H", 0.9848, 0.32, 0.8979], ["H", 0.0305, 0.7581, 0.8944]]}, "definitions": "The barrier for holes is the channel's valence edge less the insulator's, and that for electrons is the insulator's conduction edge less the channel's. By our own rule, the glass's valence edge passes over one filled level for every 20 anions, which in oxides usually puts it 0.2 to 0.7 eV under the highest, and with nitrogen can put it further. Its conduction edge passes over up to as many empty levels that are spread over fewer than ten atoms.", "run_times": ["r²SCAN and HSE06 on the channel in our DFT code, 2 runs (3 to 12 atoms): 22 to 28 s each on 16 vCPUs (AMD EPYC, Intel Xeon).", "melt, quench and vibrations of the glass with PET-MAD, 6 runs (112 atoms): 1,747 to 2,928 s each on 4 vCPUs (AMD EPYC).", "r²SCAN relaxation of the glass in our DFT code, 6 runs (112 atoms): 203 to 771 s each on 16 vCPUs (AMD EPYC, Intel Xeon).", "levels of the glass in our DFT code, once with HSE06 and twice with dielectric-dependent PBE0, 6 runs (112 atoms): 220 to 717 s each on 16 vCPUs (AMD EPYC, Intel Xeon).", "melt and quench of the film with PET-MAD, 16 runs (140 atoms): 918 to 2,385 s each on 4 vCPUs (AMD EPYC, Intel Xeon).", "relaxation of the sheet on the film with PET-MAD and D3, 16 runs (176 atoms): 372 to 1,249 s each on 4 vCPUs (AMD EPYC, Intel Xeon).", "r²SCAN+rVV10 relaxation of the stack in our DFT code, 16 runs (176 atoms): 63 to 156 s each on 16 vCPUs (AMD EPYC)."]}